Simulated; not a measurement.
{"material": "amorphous Al₂Mg₂O₅ on InSb", "family": "amorphous insulators on silicon, germanium and other cubic channels", "design": {"channel": "InSb", "host": "Mg", "guest": "Al", "share": 0.5, "nitrogen": 0}, "what": "one cell of amorphous Al₂Mg₂O₅", "formula": "Al28Mg28O70", "method": "Quenched from the melt with the learned potential PET-MAD, which also gave the vibrations, and relaxed with its cell in r²SCAN (our DFT code). The gap with vibrations is from one snapshot, so its difference from the gap at rest is noisy. A gap is at Γ. It passes over one filled level for every 20 anions, and up to as many empty ones that are spread over fewer than ten atoms. The optical permittivity is from r²SCAN in VASP.", "check_against_measurements": {"summary": "This method failed its check, against internal photoemission from one group on 12 channels and photoemission from seven groups on silicon. Between channels, a change in the insulator's conduction edge over the channel's valence edge was 0.68 eV off (root mean square), where 0.5 was allowed and predicting no change gives 0.70. A change of insulator was 0.69 eV off for electrons, against 0.64, and 0.87 for holes, against 0.92. Without silica, both were about twice as far off as predicting no change. Against internal photoemission, the conduction edges of insulators other than silica lay 0.5 eV too low on silicon, on average, and 0.5 eV too high on germanium. Barriers for holes were 0.7 eV too high on average, and Al₂O₃'s and HfO₂'s on silicon 0.9 to 2.3 eV too high. Nine of the alloy channels weren't compared, SiGe among them. The channel's gap, which the barrier for electrons subtracts, is unchecked, as are the density, the permittivity and the bonds.", "properties": {}}, "caveats": ["By our own rule, a cell is partly crystallised if its cations' strongest Bragg peak is over half a perfect crystal's. Glassy ones have 0.15 to 0.4 of it, and some lie between.", "The hybrid's gaps of these glasses can miss those of real films by about 2 eV either way. Silica's is 9.9 eV against a measured 8.9 (Afanas'ev and Stesmans, 2000)."], "quench_ps": 14.1, "partly_crystallised": false, "density_g_cm3": 2.742, "optical_permittivity_zz": 2.629, "gap_ev": {"r2scan": 3.822, "hse06": 4.861, "dielectric_dependent_pbe0": 6.867, "dielectric_dependent_pbe0_with_vibrations": 6.646}, "cations": {"Al": {"anions_around": 4.179, "median_bond_angstrom": 1.771}, "Mg": {"anions_around": 4.357, "median_bond_angstrom": 2.015}}, "largest_force_left_ev_angstrom": 0.028, "structure_from_learned_potential": {"lattice_angstrom": [[11.545, 0.0, 0.0], [0.0, 11.545, 0.0], [0.0, 0.0, 11.545]], "sites_fractional": [["Mg", 0.2667, 0.8914, 0.9145], ["O", 0.5561, 0.8642, 0.3853], ["O", 0.1894, 0.3001, 0.8384], ["O", 0.862, 0.8646, 0.5005], ["O", 0.25, 0.6169, 0.9784], ["O", 0.1495, 0.7966, 0.8164], ["O", 0.1838, 0.1958, 0.3672], ["Mg", 0.5944, 0.7569, 0.0189], ["O", 0.6356, 0.4525, 0.98], ["Mg", 0.1388, 0.6107, 0.8562], ["O", 0.8358, 0.4793, 0.8514], ["O", 0.2548, 0.9219, 0.3558], ["O", 0.8965, 0.5988, 0.5458], ["O", 0.3505, 0.1891, 0.7202], ["Al", 0.6832, 0.5637, 0.8912], ["O", 0.5784, 0.8094, 0.6822], ["Mg", 0.8448, 0.6486, 0.262], ["Al", 0.9428, 0.4829, 0.4627], ["Mg", 0.7602, 0.9768, 0.9248], ["Mg", 0.4167, 0.5626, 0.2089], ["O", 0.8877, 0.3525, 0.5171], ["Mg", 0.6706, 0.3836, 0.1384], ["Mg", 0.4074, 0.5356, 0.944], ["Al", 0.9232, 0.9772, 0.4236], ["Mg", 0.2839, 0.3175, 0.4243], ["Mg", 0.8231, 0.912, 0.6646], ["Al", 0.1959, 0.5052, 0.5673], ["Mg", 0.3409, 0.9317, 0.2051], ["O", 0.4671, 0.5921, 0.6239], ["Al", 0.0775, 0.3032, 0.9407], ["Al", 0.5518, 0.6665, 0.727], ["Al", 0.5589, 0.9188, 0.7922], ["Mg", 0.4985, 0.8816, 0.5413], ["O", 0.0655, 0.991, 0.4761], ["Mg", 0.0923, 0.2665, 0.2463], ["Mg", 0.3458, 0.0195, 0.7113], ["Al", 0.9566, 0.7417, 0.5283], ["O", 0.2362, 0.0652, 0.181], ["O", 0.6937, 0.0157, 0.7488], ["O", 0.8636, 0.4785, 0.3261], ["Mg", 0.5702, 0.4424, 0.636], ["O", 0.9346, 0.1986, 0.2544], ["Al", 0.9269, 0.5363, 0.9609], ["O", 0.5826, 0.2595, 0.6515], ["Mg", 0.2141, 0.7444, 0.6697], ["O", 0.6426, 0.8739, 0.1809], ["Al", 0.5927, 0.976, 0.289], ["O", 0.1792, 0.5805, 0.6962], ["O", 0.675, 0.2335, 0.8696], ["O", 0.3105, 0.8414, 0.0693], ["Mg", 0.0094, 0.0414, 0.8804], ["Al", 0.4041, 0.3031, 0.1123], ["O", 0.1079, 0.7732, 0.54], ["Al", 0.3368, 0.2656, 0.8568], ["Al", 0.9143, 0.2187, 0.5796], ["O", 0.8595, 0.8028, 0.1756], ["O", 0.5635, 0.454, 0.2548], ["O", 0.6721, 0.5654, 0.7293], ["O", 0.9067, 0.5746, 0.1099], ["Mg", 0.8961, 0.7515, 0.0184], ["O", 0.2187, 0.9713, 0.624], ["O", 0.3605, 0.4457, 0.0826], ["Al", 0.2107, 0.881, 0.4927], ["Al", 0.2148, 0.1231, 0.0461], ["O", 0.468, 0.0451, 0.2541], ["O", 0.2754, 0.5771, 0.4587], ["O", 0.1122, 0.2364, 0.0744], ["Mg", 0.3411, 0.1343, 0.3145], ["Al", 0.5736, 0.3218, 0.9378], ["Al", 0.2261, 0.7208, 0.0943], ["Mg", 0.1911, 0.4901, 0.0959], ["O", 0.4267, 0.2239, 0.4605], ["O", 0.3375, 0.2092, 0.0018], ["O", 0.0777, 0.4329, 0.2162], ["O", 0.6231, 0.4525, 0.4791], ["Mg", 0.7543, 0.3747, 0.421], ["O", 0.6947, 0.257, 0.3244], ["O", 0.8153, 0.0417, 0.0712], ["Al", 0.9943, 0.808, 0.8089], ["O", 0.9788, 0.9551, 0.2812], ["Mg", 0.8446, 0.5983, 0.7096], ["O", 0.5101, 0.6917, 0.1521], ["O", 0.2607, 0.3715, 0.5794], ["Mg", 0.1308, 0.038, 0.3188], ["O", 0.8391, 0.3521, 0.101], ["O", 0.9952, 0.704, 0.3453], ["O", 0.6213, 0.8915, 0.9252], ["Mg", 0.144, 0.5927, 0.3396], ["O", 0.4802, 0.6438, 0.375], ["Al", 0.395, 0.6528, 0.5012], ["O", 0.8218, 0.2192, 0.698], ["O", 0.5491, 0.2736, 0.08], ["Al", 0.6824, 0.1707, 0.7299], ["O", 0.6933, 0.6598, 0.3223], ["O", 0.7444, 0.0224, 0.3032], ["Al", 0.6003, 0.5494, 0.367], ["Mg", 0.1921, 0.2616, 0.6741], ["O", 0.4476, 0.3697, 0.8612], ["O", 0.0547, 0.1809, 0.6283], ["O", 0.4842, 0.0323, 0.6138], ["O", 0.2483, 0.6191, 0.2084], ["O", 0.9834, 0.9726, 0.7216], ["O", 0.3729, 0.2937, 0.2595], ["O", 0.5277, 0.6404, 0.8776], ["Al", 0.7871, 0.9376, 0.1773], ["Al", 0.462, 0.1823, 0.6001], ["O", 0.0827, 0.7713, 0.1142], ["Al", 0.9281, 0.4421, 0.1871], ["Al", 0.0795, 0.03, 0.6206], ["O", 0.3437, 0.7922, 0.549], ["Al", 0.5785, 0.7522, 0.2758], ["O", 0.9147, 0.8926, 0.9128], ["O", 0.0582, 0.4535, 0.9613], ["O", 0.8653, 0.1163, 0.4706], ["Mg", 0.83, 0.3072, 0.8489], ["O", 0.9556, 0.2112, 0.9139], ["O", 0.9789, 0.6637, 0.89], ["Mg", 0.5286, 0.3011, 0.3396], ["O", 0.4084, 0.9238, 0.8237], ["Mg", 0.8986, 0.1906, 0.0862], ["Al", 0.0039, 0.8118, 0.234], ["O", 0.7472, 0.6772, 0.9656], ["O", 0.1724, 0.0381, 0.9282], ["Al", 0.8094, 0.1602, 0.3283], ["O", 0.9052, 0.7596, 0.6921], ["O", 0.0886, 0.4801, 0.4602]]}, "structure_after_r2scan": {"lattice_angstrom": [[11.503, -0.001, 0.222], [-0.001, 11.725, -0.117], [0.222, -0.117, 11.482]], "sites_fractional": [["Mg", 0.2669, 0.8899, 0.913], ["O", 0.555, 0.8601, 0.387], ["O", 0.1876, 0.2959, 0.8405], ["O", 0.865, 0.8648, 0.5033], ["O", 0.2483, 0.6118, 0.9821], ["O", 0.1513, 0.7943, 0.8151], ["O", 0.1783, 0.1895, 0.3602], ["Mg", 0.5881, 0.7602, 0.0227], ["O", 0.624, 0.4603, 0.9747], ["Mg", 0.1414, 0.6112, 0.8581], ["O", 0.8341, 0.4803, 0.8504], ["O", 0.2577, 0.9133, 0.35], ["O", 0.8966, 0.6004, 0.5417], ["O", 0.3515, 0.1922, 0.7159], ["Al", 0.6816, 0.5691, 0.8912], ["O", 0.5805, 0.8113, 0.6848], ["Mg", 0.8505, 0.6498, 0.2624], ["Al", 0.9456, 0.4842, 0.4562], ["Mg", 0.7578, 0.976, 0.926], ["Mg", 0.4125, 0.5646, 0.2221], ["O", 0.8994, 0.3508, 0.5092], ["Mg", 0.6635, 0.4003, 0.129], ["Mg", 0.4104, 0.5367, 0.9519], ["Al", 0.9296, 0.9746, 0.4269], ["Mg", 0.2771, 0.311, 0.4187], ["Mg", 0.8271, 0.9108, 0.6687], ["Al", 0.1936, 0.5043, 0.5642], ["Mg", 0.3484, 0.9278, 0.197], ["O", 0.4691, 0.5947, 0.6321], ["Al", 0.074, 0.2992, 0.9464], ["Al", 0.5541, 0.671, 0.731], ["Al", 0.5607, 0.9205, 0.7967], ["Mg", 0.5009, 0.8811, 0.5461], ["O", 0.0711, 0.9832, 0.4786], ["Mg", 0.0805, 0.2588, 0.2451], ["Mg", 0.3471, 0.0235, 0.7095], ["Al", 0.9575, 0.741, 0.5212], ["O", 0.2445, 0.0591, 0.1737], ["O", 0.6926, 0.0191, 0.7509], ["O", 0.8617, 0.4801, 0.326], ["Mg", 0.5741, 0.4462, 0.6402], ["O", 0.9206, 0.1992, 0.2515], ["Al", 0.927, 0.5337, 0.9582], ["O", 0.5855, 0.2588, 0.647], ["Mg", 0.2121, 0.7392, 0.6639], ["O", 0.6415, 0.8691, 0.1794], ["Al", 0.5906, 0.9701, 0.2922], ["O", 0.1744, 0.5801, 0.6948], ["O", 0.6738, 0.2399, 0.8654], ["O", 0.3179, 0.8345, 0.0621], ["Mg", 0.0089, 0.0392, 0.8873], ["Al", 0.3998, 0.307, 0.1111], ["O", 0.1155, 0.7635, 0.5261], ["Al", 0.3357, 0.2677, 0.8545], ["Al", 0.9205, 0.2191, 0.5734], ["O", 0.8613, 0.806, 0.176], ["O", 0.5645, 0.4503, 0.2631], ["O", 0.6754, 0.5721, 0.7309], ["O", 0.9051, 0.5731, 0.1088], ["Mg", 0.8894, 0.7483, 0.0173], ["O", 0.2206, 0.9704, 0.6239], ["O", 0.3584, 0.4491, 0.0918], ["Al", 0.2146, 0.8808, 0.4913], ["Al", 0.2173, 0.1206, 0.0429], ["O", 0.4702, 0.0399, 0.2534], ["O", 0.2853, 0.5776, 0.4659], ["O", 0.1096, 0.226, 0.0731], ["Mg", 0.342, 0.1329, 0.3061], ["Al", 0.5701, 0.327, 0.9338], ["Al", 0.2298, 0.7197, 0.096], ["Mg", 0.187, 0.494, 0.1065], ["O", 0.4226, 0.2248, 0.4584], ["O", 0.3378, 0.2125, 0.9991], ["O", 0.0693, 0.4187, 0.207], ["O", 0.6361, 0.4636, 0.4863], ["Mg", 0.7574, 0.3708, 0.423], ["O", 0.6882, 0.245, 0.3481], ["O", 0.8103, 0.0404, 0.0713], ["Al", 0.9963, 0.8057, 0.8099], ["O", 0.9844, 0.9577, 0.2815], ["Mg", 0.8492, 0.6009, 0.7091], ["O", 0.5051, 0.6897, 0.1572], ["O", 0.246, 0.3688, 0.5729], ["Mg", 0.1376, 0.0308, 0.3155], ["O", 0.8283, 0.3556, 0.1], ["O", 0.9918, 0.7147, 0.346], ["O", 0.6205, 0.8902, 0.9267], ["Mg", 0.1542, 0.633, 0.3671], ["O", 0.4871, 0.642, 0.3808], ["Al", 0.4023, 0.6528, 0.5099], ["O", 0.8244, 0.2217, 0.6932], ["O", 0.5471, 0.2827, 0.0777], ["Al", 0.6838, 0.1728, 0.7259], ["O", 0.6951, 0.658, 0.3141], ["O", 0.7407, 0.0164, 0.3054], ["Al", 0.6083, 0.5485, 0.3702], ["Mg", 0.1914, 0.2603, 0.6752], ["O", 0.4449, 0.3724, 0.8595], ["O", 0.0573, 0.1784, 0.6252], ["O", 0.4855, 0.0355, 0.6041], ["O", 0.2442, 0.6265, 0.2167], ["O", 0.9842, 0.9734, 0.7256], ["O", 0.3711, 0.2909, 0.2586], ["O", 0.5249, 0.6463, 0.8814], ["Al", 0.7842, 0.9357, 0.1755], ["Al", 0.4656, 0.1828, 0.5938], ["O", 0.0872, 0.7732, 0.1119], ["Al", 0.923, 0.4405, 0.1834], ["Al", 0.0814, 0.0302, 0.6228], ["O", 0.3468, 0.7916, 0.5518], ["Al", 0.5785, 0.7476, 0.2777], ["O", 0.9123, 0.8884, 0.915], ["O", 0.0538, 0.4482, 0.96], ["O", 0.8706, 0.1117, 0.4708], ["Mg", 0.8322, 0.3082, 0.8457], ["O", 0.9511, 0.2106, 0.9162], ["O", 0.9781, 0.6611, 0.8886], ["Mg", 0.5277, 0.2947, 0.3345], ["O", 0.41, 0.9333, 0.8228], ["Mg", 0.8808, 0.1933, 0.087], ["Al", 0.0039, 0.8165, 0.2308], ["O", 0.7422, 0.6791, 0.9697], ["O", 0.1741, 0.0348, 0.9258], ["Al", 0.8034, 0.1517, 0.3357], ["O", 0.912, 0.7602, 0.691], ["O", 0.0917, 0.4972, 0.4524]]}, "run_times": ["r²SCAN and HSE06 on the channel's crystal in our DFT code (8 atoms): 59 s on 16 vCPUs (AMD EPYC).", "melt, quench and vibrations of the glass with PET-MAD, 6 runs (126 atoms): 1,269 to 2,663 s each on 4 vCPUs (AMD EPYC, Intel Xeon).", "r²SCAN relaxation of the glass in our DFT code, 6 runs (126 atoms): 90 to 244 s each on 16 vCPUs (AMD EPYC, Intel Xeon).", "levels of the glass in our DFT code, once with HSE06 and twice with dielectric-dependent PBE0, 6 runs (126 atoms): 185 to 324 s each on 16 vCPUs (AMD EPYC).", "melt and quench of the insulator on the channel with PET-MAD, 10 runs (325 atoms): 1,461 to 1,950 s each on 16 vCPUs (AMD EPYC, Intel Xeon).", "r²SCAN relaxation of the stack in our DFT code, 10 runs (325 atoms): 533 to 890 s each on 16 vCPUs (AMD EPYC, Intel Xeon)."]}